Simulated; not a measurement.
{"formula": "K2LiPO4", "space_group": "C2/m", "property": "refractive index and optical absorption", "method": {"name": "r²SCAN by independent particles, moved to HSE06's gap, without excitons, local fields, phonons or spin–orbit coupling", "program": "dft", "known_error": "In our tests on 54 crystals with direct gaps over 1.2 eV, it missed the refractive index measured below the gap by 3% on average, while Abbe numbers were about a quarter too high, and absorption near the edge was often only half the measured."}, "notes": ["The onsets share the error of HSE06's gap. In our tests on 19 crystals other than halides to which it gave over 6 eV, HSE06 missed the measured gap, mostly an edge of absorption, by 0.65 eV on average, and was usually too narrow.", "The remaining notes are on the crystal's structure and ground state.", "The gap in r²SCAN is typically 20 to 30% too narrow, by our tests."], "values": {"refractive_index_at_long_wavelengths": 1.56, "electronic_permittivity": 2.43, "refractive_index_at_589_nm": 1.57, "birefringence_at_long_wavelengths": 0.009, "birefringence_at_589_nm": 0.009, "abbe_number": 78, "onset_of_direct_absorption_at_1_per_μm_eV": 8.15, "onset_above_band_gap_eV": 1.38, "onset_of_direct_absorption_at_10_per_μm_eV": 8.6, "direct_absorption_at_589_nm_per_μm": 0, "efficiency_of_an_ideal_solar_cell_0.5_μm_thick_by_direct_absorption_percent": 0.0}, "structure": {"cell": {"a": 8.097, "b": 7.445, "c": 7.279, "beta": 90.08}, "sites": [["K", "4g", 0, 0.2189, 0], ["K", "4i", 0.2985, 0, 0.3152], ["Li", "4h", 0, 0.1847, 0.5], ["P", "4i", 0.285, 0, 0.7381], ["O", "4i", 0.1085, 0, 0.6546], ["O", "4i", 0.2744, 0, 0.9499], ["O", "8j", 0.1216, 0.3307, 0.3282]], "relaxed_in": "r²SCAN", "starting_structure": "a guess, made by putting other elements into another crystal's structure, and relaxing or resizing it with learned potentials"}, "ground_state": {"method": "r²SCAN", "program": "dft", "energy_above_hull_meV_per_atom": 0, "magnetic_order": "none"}, "notes_on_the_results": {"notes": ["Every transition is moved up by 1.05 eV, which makes the least direct gap 6.77 eV, as in HSE06. That is also its band gap.", "The transition across r²SCAN's least direct gap, at Γ, is forbidden or nearly so: its Kane energy 2|p|²/m is under 0.01 eV. The first transition at that point whose mean Kane energy is 1 eV or more lies 1.39 eV higher.", "Direct absorption that is under 1 per μm, but can still matter in a thick piece, begins at the least direct gap of 6.77 eV.", "Some polarisation reaches 1 per μm at 8.12 eV, and at 8.23 eV all of them do, a spread of 0.12 eV. The first polarisation lies at 36° from a and the last at 40° from c, 85° apart.", "Up to 14 eV, the mean ε₂, smoothed by 0.1 eV, has peaks of 2.7 at 11.3 eV and 2.0 at 12.5 eV."]}, "run_times": {"this_property": ["HSE06 single point with band energies (16 atoms, 30 k-points, bands at 4 k-points): 21 s on 16 vCPUs (Intel Xeon).", "r²SCAN single point with independent-particle optics (16 atoms, 72 k-points, 36-point k-mesh for the optics, 101 bands, k·p interpolation between the k-points): 47 s on 4 vCPUs (Intel Xeon).", "r²SCAN single point with independent-particle optics (16 atoms, 72 k-points, 1 k-point for the optics, 33 empty bands): 19 s on 4 vCPUs (Intel Xeon).", "Together these used 10 vCPU-minutes."]}}